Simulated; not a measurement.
{"formula": "BaZr(BO3)2", "space_group": "R-3c", "property": "Seebeck coefficient against doping and temperature", "of": {"carriers": "electrons"}, "method": {"name": "Boltzmann equation at a constant relaxation time, on r²SCAN's bands with spin–orbit coupling", "program": "The DFT code and BoltzTraP2 26.3.1", "known_error": "In our only tests with gaps over 1 eV in r²SCAN, on three oxides and TiCoSb, whose gaps reach 2.2 eV, it fell short of all 14 measured coefficients, typically by a third. Our checks add no k-points between the lines that a note describes, so a value can occasionally be off by several times what they show, above all where many bands cross near an edge, as in a supercell."}, "notes": ["Each mass is that of one parabolic band with as many electrons and the same conductivity or Seebeck coefficient.", "The values without an axis are for grains of all orientations side by side.", "While one sign of carrier conducts, the coefficient depends on how the relaxation time changes with energy, and not on its length. The second set of values has scattering in proportion to the density of states, which in doped crystals missed measurements by more, nearly always falling short, and sometimes had the wrong sign.", "The highest power factor is sought among the dopings of 10¹⁷ to 10²¹ per cm³ that give the coefficient the carriers' own sign, and leave the Fermi level within 0.5 eV of the gap.", "Doping only moves the Fermi level in the static crystal's bands, which is crude at 10²¹ per cm³. Phonon drag and polarons are left out, and whether the crystal can be so doped or so heated isn't calculated.", "The remaining notes are on the crystal's structure and ground state.", "The gap in r²SCAN is typically 20 to 30% too narrow, by our tests."], "values": {"net_doping_per_cm3": [1e+18, 1e+19, 1e+20, 1e+21], "seebeck_coefficient_microvolt_per_K": {"300 K": [-558, -361, -175, -49], "600 K": [-652, -454, -260, -99], "900 K": [-715, -516, -321, -145]}, "seebeck_coefficient_with_scattering_by_density_of_states_microvolt_per_K": {"300 K": [-508, -311, -129, -8], "600 K": [-591, -393, -200, -32], "900 K": [-646, -448, -252, -69]}, "seebeck_coefficient_by_axis_microvolt_per_K": {"a": {"300 K": [-559, -362, -177, -52], "600 K": [-655, -457, -264, -102], "900 K": [-718, -520, -324, -148]}, "c": {"300 K": [-549, -351, -160, null], "600 K": [-623, -425, null, null], "900 K": [null, null, null, null]}}, "conductivity_over_relaxation_time_1e18_per_ohm_m_s": {"300 K": [0.018, 0.18, 1.7, 13], "600 K": [0.015, 0.15, 1.5, 11], "900 K": [0.011, 0.11, 1.1, 8.4]}, "conductivity_over_relaxation_time_by_axis_1e18_per_ohm_m_s": {"a": {"300 K": [0.024, 0.23, 2.3, 18], "600 K": [0.02, 0.2, 1.9, 15], "900 K": [0.015, 0.15, 1.5, 12]}, "c": {"300 K": [0.0068, 0.067, 0.64, null], "600 K": [0.0049, 0.048, null, null], "900 K": [null, null, null, null]}}, "fermi_level_above_the_conduction_band_bottom_eV": {"300 K": [-0.1, -0.04, 0.03, 0.18], "600 K": [-0.27, -0.15, -0.02, 0.15], "900 K": [-0.47, -0.29, -0.11, 0.11]}, "conductivity_mass_in_electron_masses": {"300 K": [1.6, 1.6, 1.6, 2.2], "600 K": [1.9, 1.9, 1.9, 2.6], "900 K": [2.5, 2.5, 2.6, 3.3]}, "seebeck_mass_in_electron_masses": {"300 K": [1.6, 1.6, 1.7, 1.7], "600 K": [1.7, 1.7, 1.7, 1.8], "900 K": [1.8, 1.8, 1.9, 1.9]}, "highest_power_factor_over_relaxation_time_1e10_W_per_m_K2_s": {"300 K": 5.5, "600 K": 13, "900 K": 18}, "doping_at_that_power_factor_per_cm3": {"300 K": 2e+20, "600 K": 4e+20, "900 K": 7e+20}, "seebeck_coefficient_at_that_power_factor_microvolt_per_K": {"300 K": -143, "600 K": -158, "900 K": -171}, "gap_of_these_bands_eV": 4.86}, "structure": {"cell": {"a": 5.173, "c": 34.048}, "sites": [["Ba", "6a", 0, 0, 0.25], ["Zr", "6b", 0, 0, 0], ["B", "12c", 0, 0, 0.1309], ["O", "36f", 0.0347, 0.459, 0.2968]], "relaxed_in": "r²SCAN", "starting_structure": "a measured one from the Crystallography Open Database"}, "ground_state": {"method": "r²SCAN", "program": "dft", "energy_above_hull_meV_per_atom": 0, "magnetic_order": "none"}, "notes_on_the_results": {"notes": ["The bands have a gap of 4.86 eV, against a gap of 4.86 eV without spin–orbit coupling.", "Within 0.3 eV of their bottom, the conduction bands have minima at Γ (one valley), at the zone-boundary point k = (0, 0, 1.5) (one valley, 0.08 eV higher) and at the zone-boundary point k = (0, 0.5, 1) (3 valleys, 0.29 eV higher). Here k is in the reciprocal axes of the conventional cell. Valleys with a barrier of under 15 meV between them count as one. Where two bands cross, the interpolation can make the crossing look like a valley.", "The sums count the calculated bands' states within 1.2 eV of the band edges, with BoltzTraP2's limit on the Fermi function's argument (fd._FD_XMAX) set to 60. For the second set, our script finds the mean squared velocity at each energy in bins of 0.005 meV, on up to eight randomly shifted k-meshes.", "BoltzTraP2 interpolated the bands from 116 k-points that symmetry leaves distinct, and misses further points near the edges by about 1 meV. The crystal's lattice planes lie up to 11.3 Å apart, so each k-point near a band edge was put on a line of 16 across the zone, at right angles to those planes. As a check, the sums were repeated with lines of half as many, and with a Fourier series that is smoother from one line to the next, each time with other random shifts. That changes the given tables of Seebeck coefficients and conductivities by 5% or less, with a coefficient's size taken as at least 86 μV/K and at most 500. Any that it changes by over 5%, or doesn't give, is null, as is an axis's coefficient wherever its conductivity is. So is any mass or power factor that rests on one, or itself changes by over 10%, or whose best doping isn't settled."]}, "run_times": {"this_property": ["r²SCAN+SOC single point with band energies, 3 runs (20 atoms, 49 k-points): from 16 s (bands at 28 k-points) to 53 s (bands at 84 k-points) on 16 vCPUs, summing to 87 s.", "BoltzTraP2, band interpolation and Boltzmann transport, 3 runs (20 atoms, 20 bands): from 32 s to 64 s (both of those: 116 irreducible k-points) on 4 vCPUs (AMD EPYC), summing to 2.5 min.", "BoltzTraP2, band interpolation and search for valleys (20 atoms, 20 bands, 38 irreducible k-points): 2 s on 4 vCPUs (Intel Xeon).", "Together these used 33 vCPU-minutes."]}}